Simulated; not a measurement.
{"formula": "GdPt3", "space_group": "Pm-3m", "property": "relaxed structure and formation energy", "method": {"name": "r²SCAN", "program": "our DFT code", "known_error": "On alloys and other crystals with few anions or none in our tests, it missed measured formation enthalpies by 0.05 eV per atom and volumes by 1.5% on average. Its competing phases and elements may have used one too. Put on one zero, their energies agreed within 0.13 meV per atom in nine of ten, but about one magnetic run in fifty ended in another state."}, "notes": ["A learned potential took the relaxation's first steps, and DFT finished it. No distortion of lower symmetry was looked for, except any that an order of spins or orbitals brings, so the crystal may be unstable against one.", "The values with spin–orbit coupling rest on a further run, with no atom moved and the spins started along c. All the others leave it out. In our tests on six compounds, our DFT code and VASP differed by 0.01 eV per atom on average in the coupling's effect on the formation energy.", "The hull is built from a list of measured and predicted phases of these elements, in the same method. Most of those were relaxed by a learned potential and then loosely by DFT, which in a few left the potential's cell as it was.", "In our tests the cohesive energies of 22 transition metals missed by 0.4 eV per atom on average, and a compound carries its elements' errors in proportion.", "The states at the Fermi level are averaged over about 0.1 eV.", "The formation energy is relative to ferromagnetic hcp Gd and fcc Pt.", "A non-collinear magnetic order, of which none was calculated, may be lower.", "r²SCAN can choose the wrong magnetic order in a metal."], "values": {"formation_energy_eV_per_atom": -1.0, "energy_above_hull_meV_per_atom": 0, "cohesive_energy_eV_per_atom": 6.27, "band_gap_eV": 0.0, "states_at_fermi_level_per_eV_per_atom": 0.69, "unenhanced_sommerfeld_coefficient_mJ_per_K2_per_mol_of_atoms": 1.63, "density_g_per_cm3": 17.64, "volume_Å3_per_atom": 17.47, "magnetic_order": "antiferromagnetic", "kind_of_order_is_decided_in_this_method": true, "net_moment_μB_per_formula_unit": 0.0, "formation_energy_with_spin_orbit_eV_per_atom": -0.954, "band_gap_with_spin_orbit_eV": 0.0, "states_at_fermi_level_with_spin_orbit_per_eV_per_atom": 0.74, "dimensions_of_bonding": 3, "is_polar": false, "nearest_neighbours_Å": {"Gd–Pt": 2.91}, "neighbours": {"Gd": "12 Pt at 2.91 Å [cuboctahedron]", "Pt": "4 Gd at 2.91 Å and 8 Pt at 2.91 Å [cuboctahedron]"}, "lowest_mixture_of_other_formulas": [{"formula": "Gd2Pt7", "space_group": "R-3m", "share_of_atoms": 0.6, "formation_energy_eV_per_atom": -0.904, "structure_is_by_analogy": true}, {"formula": "Gd7Pt17", "space_group": "I-42m", "share_of_atoms": 0.4, "formation_energy_eV_per_atom": -1.083, "structure_is_from": "our own calculations"}], "energy_above_that_mixture_meV_per_atom": -24}, "measured": ["Measured at an unlisted temperature: a = 4.091 Å (Metallurgical Transactions A: Physical Metallurgy and Materials Science 18, 903, 1987; COD 1523412). The relaxed volume is 2.1% larger.", "Measured: volume 17.12 Å³/atom (diffraction)."], "structure": {"cell": {"a": 4.119}, "sites": [["Gd", "1a", 0, 0, 0], ["Pt", "3c", 0, 0.5, 0.5]], "relaxed_in": "r²SCAN", "before_relaxation": {"source": "a measured one from the Crystallography Open Database", "space_group": "Pm-3m", "cell": {"a": 4.091}, "sites": [["Gd", "1a", 0, 0, 0], ["Pt", "3c", 0, 0.5, 0.5]]}}, "notes_on_the_results": {"notes": ["Another structure of this formula, one built by analogy with a form of GdNi₃, in space group R-3m, lies 24 meV per atom above the crystal.", "The relaxed crystal is itself among the listed phases, one from the Materials Project, and the Materials Project or the COD lists a sample in its space group."]}, "run_times": {"relaxation_and_ground_state": ["Our DFT code, r²SCAN single point, 7 runs (spin-polarised): from 7 s (4 atoms, 128 k-points) to 16 s (8 atoms, 216 k-points, light settings) on 4 vCPUs (AMD EPYC), summing to 71 s.", "Our DFT code, r²SCAN single point, 2 runs (spin-polarised): 11 s (8 atoms, 12×12×12 k-mesh) and 15 s (16 atoms, 256 k-points, light settings) on 16 vCPUs (AMD EPYC).", "Our DFT code, r²SCAN relaxation (4 atoms, 9×9×9 k-mesh, spin-polarised, 5 steps): 10 s on 4 vCPUs (AMD EPYC).", "Our DFT code, r²SCAN relaxation (4 atoms, 3,456 k-points, spin-polarised, 4 steps): 10 s on 16 vCPUs (AMD EPYC).", "Our DFT code, r²SCAN single point with band energies (8 atoms, 12×12×12 k-mesh, bands at 68 k-points, spin-polarised): 13 s on 16 vCPUs (AMD EPYC).", "Our DFT code, r²SCAN single point with density of states (8 atoms, 5×5×5 k-mesh, 10×10×10 k-mesh for the density of states, spin-polarised): 15 s on 4 vCPUs (AMD EPYC).", "Our DFT code, r²SCAN+SOC single point with density of states (8 atoms, 5×5×5 k-mesh, 10×10×10 k-mesh for the density of states): 1.7 min on 16 vCPUs (AMD EPYC).", "Together these used 47 vCPU-minutes."]}}